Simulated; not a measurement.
{"formula": "TlCd2NpO6", "space_group": "R3", "property": "Bader charges", "method": {"name": "r²SCAN, with Bader's analysis of the density", "program": "our DFT code", "known_error": "In our tests on over 100 crystals, our DFT code's and VASP's mean charges of an element differed by 0.01 e in the median, and by about 0.3 e at most, in perchlorates, where our DFT code's match a calculation with all the electrons."}, "notes": ["A Bader charge is not an oxidation state: in a salt it's usually smaller, and in an alloy it also counts how the atoms share the space.", "Our own script averages the atoms' charges, and gives any maximum of the density on a bond between two like atoms of a non-metal or metalloid to those atoms.", "The values leave out spin–orbit coupling.", "The remaining notes are on the crystal's structure and ground state.", "Where empty 5f levels set the gap, that in r²SCAN can be far narrower than a hybrid functional's, and we haven't tested it against measurement.", "With spin–orbit coupling a gap in r²SCAN is usually too narrow, so it needn't be nearer the real one than the gap without."], "values": {"mean_charges_e": {"Tl": 0.85, "Cd": 1.35, "Np": 2.88, "O": -1.07}, "mean_basin_volumes_Å3": {"Tl": 25.0, "Cd": 15.2, "Np": 13.5, "O": 14.5}}, "structure": {"cell": {"a": 5.816, "c": 15.953}, "sites": [["Tl", "3a", 0, 0, 0], ["Cd", "3a", 0, 0, 0.2057], ["Cd", "3a", 0, 0, 0.7299], ["Np", "3a", 0, 0, 0.5269], ["O", "9b", 0.013, 0.3063, 0.461], ["O", "9b", 0.0911, 0.7159, 0.2734]], "relaxed_in": "r²SCAN", "starting_structure": "a calculated one from the Alexandria database"}, "ground_state": {"method": "r²SCAN", "program": "our DFT code", "energy_above_hull_meV_per_atom": 138, "magnetic_order": "none"}, "run_times": {"this_property": ["Our DFT code, r²SCAN single point with Bader charges (10 atoms, 320 k-points): 36 s on 4 vCPUs (Intel Xeon)."]}}